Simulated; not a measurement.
{"formula": "Bi13O20", "space_group": "I23", "property": "surface energy and band edges", "of": {"face": "(1 0 0)", "terminations": ["2 O, with 4 Bi at 0.46 Å beneath it as cut", "2 O, with Bi2O2 at 1.10 Å beneath it as cut"]}, "method": {"name": "r²SCAN on a slab, with HSE06 for the band edges that are marked so", "program": "dft", "known_error": "Magnets with a gap are untested, and on ten faces of other crystals ionisation energies were on average 0.8 eV too low in r²SCAN and 0.4 eV off in HSE06, and up to 1.7 and 1.1 too low."}, "notes": ["The slab was started in the crystal's magnetic order, and no other was tried at the face.", "The band edges are the crystal's own, and leave out the face's states in the gap, which either side may hold.", "The cut parts a slightly buckled plane of atoms, and a face that ends in the whole plane can have very different values.", "The cut breaks 13.1 Bi–O (2.23 to 2.58 Å) bonds per nm², for the two new faces together.", "The slab's two sides differ, so its energy and stress are their means, and any pair of numbers is in the order of the terminations.", "The slab's atoms weren't shaken in DFT, so any distortion that orders the orbitals at the face may have been missed. In our tests with a U on six faces whose ions have a choice of orbitals, shaking lowered two surface energies, by 12 and 23%.", "The slab is bare and stoichiometric. A learned potential (PET-OMat) chose its cut and starting positions, from which r²SCAN relaxed it, with its middle held. A reconstruction may have been missed.", "The remaining notes are on the crystal's structure and ground state.", "r²SCAN can choose the wrong magnetic order, or give one to a crystal that really has none."], "caution": "Some of these results are doubtful; see the notes after them.", "values": {"mean_surface_energy_J_per_m2": 0.59, "ionisation_energy_eV": [4.96, 4.94], "electron_affinity_eV": [4.22, 4.2], "ionisation_energy_hse06_eV": [5.38, 5.29], "electron_affinity_hse06_eV": [3.85, 3.77], "empty_surface_states_below_conduction_bottom_eV": 0.25, "mean_tensile_surface_stress_averaged_over_directions_N_per_m": -0.1, "outer_atoms_move_out_from_slab_middle_A": [{"O": -0.01}, {"O": -0.57}]}, "structure": {"cell": {"a": 10.322}, "sites": [["Bi", "2a", 0, 0, 0], ["Bi", "24f", 0.016, 0.1772, 0.6789], ["O", "8c", 0.1187, 0.1187, 0.1187], ["O", "8c", 0.3133, 0.3133, 0.3133], ["O", "24f", 0.0091, 0.3665, 0.2584]], "relaxed_in": "r²SCAN", "starting_structure": "a calculated one from the Materials Project", "slab": {"atoms": 99, "thickness_A": 15.5, "surface_cell": {"a": 10.32, "b": 10.32, "gamma": 90.0}}}, "ground_state": {"method": "r²SCAN", "program": "dft", "energy_above_hull_meV_per_atom": 24, "magnetic_order": "ferromagnetic", "kind_of_order_is_decided_in_this_method": false}, "notes_on_the_results": {"notes": ["Relaxing moves O atoms by up to 1.0 Å, so the values are of a face that has rearranged, and may no longer end as it was cut.", "The values leave out spin–orbit coupling, which takes the crystal's gap from 0.74 to 0.70 eV, and can move both band edges.", "Another cut of this face, which the learned potential puts about as low or lower, wasn't calculated to the end or failed a check.", "The remaining notes are on the crystal's structure and ground state.", "The magnetic order is undecided, since the lowest states are too close to rank with confidence.", "The gap depends on the order: in r²SCAN and on the same k-points, another state, with opposed spins and no net moment, has a gap that is 0.06 eV wider.", "Where a spin is spread over several atoms, as here, the gap in r²SCAN was typically about half of HSE06's in our tests."]}, "run_times": {"this_property": ["The learned potential PET-OMat, first guess at the structure, which DFT may not use (33 atoms): 8 s on 4 vCPUs (AMD EPYC).", "The learned potential PET-OMat, screening and relaxations of candidate slabs, 6 runs: from 14 s (at most 96 atoms) to 11 min (at most 200 atoms, 7 faces) on 16 vCPUs, summing to 23 min.", "r²SCAN single point, 21 runs (spin-polarised): from 36 s (66 atoms, 4 k-points, cell with vacuum) to 44 min (165 atoms, 8 k-points, cell with vacuum) on 16 vCPUs, summing to 3.6 h.", "r²SCAN single point, 3 runs (33 atoms, spin-polarised): from 68 s (48 k-points) to 7.1 min (80 k-points) on 4 vCPUs, summing to 11 min.", "r²SCAN single point, 2 runs (165 atoms, 28 k-points, spin-polarised, cell with vacuum): 62 to 71 min each on 32 vCPUs (Intel Xeon).", "r²SCAN relaxation in a fixed cell, 6 runs (spin-polarised, cell with vacuum): from 3.1 min (66 atoms, 9 k-points, 7 steps) to 66 min (165 atoms, 6 k-points, 21 steps) on 16 vCPUs, summing to 1.8 h.", "r²SCAN single point with band energies, 4 runs (spin-polarised): from 11 s (33 atoms, 32 k-points, bands at 1 k-point) to 30 min (165 atoms, 8 k-points, bands at 17 k-points, cell with vacuum) on 16 vCPUs (Intel Xeon), summing to 40 min.", "r²SCAN single point with band energies (33 atoms, 3×3×3 k-mesh, bands at 1 k-point, spin-polarised): 37 s on 4 vCPUs (Intel Xeon).", "HSE06 single point with band energies (33 atoms, 3×3×3 k-mesh, bands at 3 k-points, spin-polarised): 2.5 min on 32 vCPUs (Intel Xeon).", "HSE06 single point, 2 runs (66 atoms, 4 k-points, spin-polarised, cell with vacuum): 3.0 to 3.9 min each on 16 vCPUs (AMD EPYC).", "Together these used 177 vCPU-hours.", "These runs were for 7 cuts of its faces together."]}}